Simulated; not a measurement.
{"formula": "Ba2NiRhSi2", "space_group": "P-4m2", "property": "a calculation that gave no result", "of": {"calculation": "the spins' linear response", "settings": {"transition": "Néel", "functional": "r2SCAN"}}, "method": {"name": "the spins' linear response, for the crystal as relaxed in r²SCAN+rVV10", "program": "dft"}, "caution": "The crystal's structure or ground state is in some doubt; see the notes after the results.", "structure": {"cell": {"a": 3.988, "c": 10.137}, "sites": [["Ba", "2g", 0, 0.5, 0.2937], ["Ni", "1a", 0, 0, 0], ["Rh", "1b", 0.5, 0.5, 0], ["Si", "2g", 0, 0.5, 0.8805]], "relaxed_in": "r²SCAN+rVV10", "starting_structure": "a calculated one from the Open Quantum Materials Database"}, "ground_state": {"method": "r²SCAN+rVV10", "program": "dft", "energy_above_hull_meV_per_atom": 39, "magnetic_order": "antiferromagnetic", "kind_of_order_is_decided_in_this_method": false}, "notes_on_the_results": {"notes": ["The calculation in r²SCAN gave no ordering temperature. The response couldn't be completed, as happens where a moment dies on the finer mesh or the state is unstable, so there are no values.", "The remaining notes are on the crystal's structure and ground state.", "The magnetic order is undecided, since the lowest states are too close to rank with confidence. DFT often gives a metal weak moments that the real one lacks, so this one's may not be real."]}, "run_times": {"this_calculation": ["r²SCAN single point (12 atoms, 50 k-points, spin-polarised, light settings): 23 s on 4 vCPUs (AMD EPYC).", "r²SCAN single point with exchange couplings, stopped by an error (12 atoms, 507 k-points, spin-polarised): 6.0 min on 32 vCPUs (AMD EPYC).", "Together these used 3.2 vCPU-hours."]}}